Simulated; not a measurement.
{"formula": "Cs2LiVI6", "space_group": "C2/m", "property": "relaxed structure and formation energy", "method": {"name": "r²SCAN+U+rVV10 (U = 1 eV on V)", "program": "our DFT code", "known_error": "On oxides and halides with a U in our tests, it missed measured formation enthalpies by 0.03 eV per atom and volumes by 2% on average. Its competing phases and elements may have used any of our builds. Put on one zero, their energies agreed within 0.13 meV per atom in nine of ten, but about one magnetic run in fifty ended in another state."}, "notes": ["A learned potential took the relaxation's first steps, and DFT finished it. No distortion of lower symmetry was looked for, except any that an order of spins or orbitals brings, so the crystal may be unstable against one.", "The values with spin–orbit coupling rest on a further run, with no atom moved and the spins started along c. All the others leave it out. In our tests on six compounds, our DFT code and VASP differed by 0.01 eV per atom on average in the coupling's effect on the formation energy.", "The hull is built from a list of measured and predicted phases of these elements, in the same method. Most of those were relaxed by a learned potential and then loosely by DFT, which in a few left the potential's cell as it was.", "The energies of the metals with a U, and of O₂, F₂ and Cl₂, each have a shift that is fitted to measured formation enthalpies.", "A label such as I1 counts that element's sites, in the structure's order.", "The formation energy is relative to bcc Cs, bcc Li, V's fitted energy and solid I₂.", "Its gap is called direct or indirect in the zone of the magnetic cell, which is twice as large as the crystal's primitive cell and folds its bands.", "In our tests on five chlorides and bromides, the gap in r²SCAN with a U was up to 1.5 eV too narrow.", "r²SCAN+U+rVV10 can choose the wrong magnetic order, or give one to a crystal that really has none.", "With a U, an order of the d orbitals can distort a crystal far more than it really does."], "caution": "Some of these results are doubtful; see the notes after them.", "structure": {"cell": {"a": 13.95, "b": 8.061, "c": 6.843, "beta": 90.46}, "sites": [["Cs", "4i", 0.3318, 0, 0.2548], ["Li", "2a", 0, 0, 0], ["V", "2c", 0, 0, 0.5], ["I", "4i", 0.1638, 0, 0.7393], ["I", "8j", 0.081, 0.2457, 0.2661]], "relaxed_in": "r²SCAN+U+rVV10 (U = 1 eV on V)", "before_relaxation": {"source": "a calculated one, made by putting other elements into a structure from the Materials Project or the Crystallography Open Database and relaxing it with the learned potential PET-OMat", "space_group": "P-3m1", "cell": {"a": 8.295, "c": 7.067}, "sites": [["Cs", "2d", "1/3", "2/3", 0.2777], ["Li", "1a", 0, 0, 0], ["V", "1b", 0, 0, 0.5], ["I", "6i", 0.1582, 0.8418, 0.7314]]}}, "values": {"formation_energy_eV_per_atom": -1.257, "energy_above_hull_meV_per_atom": 0, "band_gap_eV": 0.97, "gap_is_direct": true, "least_direct_gap_eV": 0.97, "density_g_per_cm3": 4.68, "volume_Å3_per_atom": 38.47, "magnetic_order": "antiferromagnetic", "kind_of_order_is_decided_in_this_method": true, "net_moment_μB_per_formula_unit": 0.0, "formation_energy_with_spin_orbit_eV_per_atom": -1.243, "band_gap_with_spin_orbit_eV": 0.89, "dimensions_of_bonding": 3, "is_polar": false, "nearest_neighbours_Å": {"V–I": 2.79, "Li–I": 2.91, "Cs–I": 4.02}, "neighbours": {"Cs": "12 I at 4.02 to 4.30 Å [CsI₁₂ anticuboctahedron]", "Li": "6 I at 2.91 Å [LiI₆ octahedron, angles 85 to 95°]", "V": "6 I (4 at 2.79 and 2 at 2.80 Å) [VI₆ octahedron]", "I1": "1 V at 2.80 Å, 1 Li at 2.91 Å and 4 Cs (2 at 4.03, 1 at 4.07 and 1 at 4.22 Å)", "I2": "1 V at 2.79 Å, 1 Li at 2.91 Å and 4 Cs at 4.02 to 4.30 Å"}, "shortest_distances_of_other_pairs_Å": {"Li–V": 3.42}, "lowest_mixture_of_other_formulas": [{"formula": "Cs3V2I9", "space_group": "P6_3/mmc", "share_of_atoms": 0.7, "formation_energy_eV_per_atom": -1.138, "structure_is_by_analogy": true}, {"formula": "Cs3Li2I5", "space_group": "C2/m", "share_of_atoms": 0.167, "formation_energy_eV_per_atom": -1.628, "structure_is_from": "the Materials Project"}, {"formula": "LiI", "space_group": "Fm-3m", "share_of_atoms": 0.133, "formation_energy_eV_per_atom": -1.365, "structure_is_from": "the Materials Project"}], "energy_above_that_mixture_meV_per_atom": -7}, "notes_on_the_results": {"notes": ["The crystal's relaxation began in space group P-3m1 with 10 atoms in the primitive cell, and didn't keep that symmetry.", "Through its 6 I, Li shares faces with 2 V. Through its 6 I, V shares faces with 2 Li. That count leaves out Cs.", "Another structure of this formula, one from our own calculations in space group P-3m1, is level with the crystal, and has nearly the same volume.", "Occupations of the d shells' natural orbitals, out of 1 for each spin, with U = 1 eV on V: V, majority 1.00 × 2, 0.37, 0.36, 0.14 and minority 0.25, 0.24, 0.08, 0.06, 0.05.", "The electrons with a U may settle in several states, and this is the lowest that a search found in this cell. The orbitals with a U have less symmetry than the starting structure, and the atoms were free to follow."]}, "run_times": {"relaxation_and_ground_state": ["Our DFT code, r²SCAN+U+rVV10 single point (10 atoms, 36 k-points, spin-polarised): 89 s on 4 vCPUs (Intel Xeon).", "Our DFT code, r²SCAN+U+rVV10 search for the lowest filling of the orbitals, 2 runs (10 atoms, 9 k-points, spin-polarised, light settings): 91 s to 4.4 min each on 4 vCPUs (Intel Xeon).", "Our DFT code, r²SCAN+U+rVV10 search for the lowest filling of the orbitals (20 atoms, 6 k-points, spin-polarised, light settings): 29 s on 16 vCPUs (Intel Xeon).", "Our DFT code, r²SCAN+U+rVV10 single point, 11 runs (10 atoms): from 15 s (30 k-points, light settings) to 46 s (30 k-points, spin-polarised) on 4 vCPUs (Intel Xeon), summing to 5.2 min.", "Our DFT code, r²SCAN+U+rVV10 single point, 9 runs (spin-polarised): from 10 s (20 atoms, 12 k-points, light settings) to 26 s (10 atoms, 128 k-points) on 16 vCPUs, summing to 2.2 min.", "Our DFT code, r²SCAN+U+rVV10 relaxation, 6 runs (spin-polarised): from 24 s (10 atoms, 50 k-points, 4 steps) to 55 s (10 atoms, 50 k-points, 6 steps) on 16 vCPUs, summing to 3.4 min.", "Our DFT code, r²SCAN+U+rVV10 single point with band energies, 3 runs (20 atoms, spin-polarised): from 28 s (18 k-points, bands at 13 k-points) to 2.4 min (64 k-points, bands at 118 k-points) on 16 vCPUs, summing to 3.4 min.", "Our DFT code, r²SCAN+U+rVV10+SOC single point with band energies (20 atoms, 18 k-points, bands at 13 k-points): 1.9 min on 16 vCPUs (Intel Xeon).", "Together these used 3.9 vCPU-hours."]}}